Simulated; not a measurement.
{"formula": "Sr2NiMoO6", "space_group": "Fm-3m", "property": "infrared spectrum", "method": {"name": "r²SCAN+U (U = 2.4 eV on Ni and 2.7 eV on Mo), from the harmonic vibrations at Γ and the Born charges, with those charges from Berry phases, and with the electronic permittivity in HSE06", "program": "dft", "known_error": "In our tests of r²SCAN on 200 measured infrared and Raman lines of 41 crystals, half of the frequencies were within 1.6% and nine in ten within 7%, soft ones worst, but no intensity was compared with a measurement; none of those tests was on a magnet."}, "notes": ["In our tests HSE06's electronic permittivity was 5% below the measured one in MnO, and 7 to 25% below PBEsol+U's in four oxides.", "By symmetry, the optical modes are A1g + Eg + 2T2g, seen in Raman spectra alone; 4T1u, seen in infrared spectra alone; and T1g + T2u, seen in neither.", "Only a few kinds of bond are examined in naming a mode's motion, so it may also stretch others.", "The magnetic order has less symmetry than the atoms, and the modes are averaged over its domains, so any splitting that it causes is left out.", "The lines are at their harmonic, transverse frequencies, and a negative one is imaginary. Stability away from Γ wasn't calculated. Intensities are areas, averaged over directions and for a mole of the formula as it's written. A relative one has the largest as 100, and is null where symmetry forbids the line. Only the main shares of the kinetic energy are given.", "The remaining notes are on the crystal's structure and ground state.", "A measured crystal that otherwise matches it is reported with a distortion to a lower symmetry, which the calculated one lacks.", "A real form can lie above another if it is made at high pressure or temperature. DFT can also misrank two forms, as r²SCAN puts rutile above anatase, and hcp Co above bcc.", "In our tests on oxides of divalent Mn or Ni, the gap in r²SCAN with a U was mostly too narrow, by up to 1.8 eV.", "r²SCAN+U can choose the wrong magnetic order, or give one to a crystal that really has none."], "caution": "Some of these results are doubtful; see the notes after them.", "values": {"infrared_active_lines": 4, "strongest_line_cm-1": null, "as_calculated_for_the_unstable_structure": {"strongest_line_cm-1": 631, "its_intensity_km_per_mol": 5189, "total_intensity_km_per_mol": 11220, "highest_polar_longitudinal_frequency_cm-1": 789, "lines": [{"frequency_cm-1": -115, "symmetry": "T1g", "relative_intensity": null, "raman_active": false, "kinetic_energy": "O 100%"}, {"frequency_cm-1": 119, "symmetry": "T1u", "relative_intensity": 24, "raman_active": false, "kinetic_energy": "Sr 58%, O 23%"}, {"frequency_cm-1": 123, "symmetry": "T2g", "relative_intensity": null, "raman_active": true, "kinetic_energy": "Sr 100%"}, {"frequency_cm-1": 237, "symmetry": "T2u", "relative_intensity": null, "raman_active": false, "kinetic_energy": "O 100%"}, {"frequency_cm-1": 269, "symmetry": "T1u", "relative_intensity": 29, "raman_active": false, "kinetic_energy": "Ni 76%, O 21%"}, {"frequency_cm-1": 339, "symmetry": "T1u", "relative_intensity": 63, "raman_active": false, "kinetic_energy": "Mo 58%, O 39%"}, {"frequency_cm-1": 438, "symmetry": "T2g", "relative_intensity": null, "raman_active": true, "kinetic_energy": "O 100%"}, {"frequency_cm-1": 604, "symmetry": "Eg", "relative_intensity": null, "raman_active": true, "kinetic_energy": "O 100%", "motion": "stretches Mo–O and Ni–O"}, {"frequency_cm-1": 631, "symmetry": "T1u", "relative_intensity": 100, "raman_active": false, "kinetic_energy": "O 94%", "motion": "stretches Mo–O and Ni–O"}, {"frequency_cm-1": 840, "symmetry": "A1g", "relative_intensity": null, "raman_active": true, "kinetic_energy": "O 100%", "motion": "stretches Mo–O and Ni–O"}]}}, "structure": {"cell": {"a": 7.878}, "sites": [["Sr", "8c", 0.25, 0.25, 0.25], ["Ni", "4a", 0, 0, 0], ["Mo", "4b", 0.5, 0.5, 0.5], ["O", "24e", 0.2579, 0, 0]], "relaxed_in": "r²SCAN+U (U = 2.4 eV on Ni and 2.7 eV on Mo)", "starting_structure": "a calculated one from the Materials Project"}, "ground_state": {"method": "r²SCAN+U", "program": "dft", "energy_above_hull_meV_per_atom": 6, "magnetic_order": "antiferromagnetic"}, "notes_on_the_results": {"notes": ["No line or strength counts as a value, since the structure is unstable.", "The Born charges, as means over directions and each element's atoms, are 2.60 for Sr, 2.50 for Ni, 7.61 for Mo and −2.55 for O. A line's dipole needn't follow from the mean Born charges, since their principal values run from −4.24 to −1.71 for O. A flat surface's strongest phonon polariton, at which the permittivity is −1, lies at 758 cm⁻¹.", "An imaginary frequency means that in r²SCAN+U the crystal would distort along that vibration. Moving the atoms along the vibration at 115i cm⁻¹ would lower the space group to I4/m, R-3 or C2/m, or further, depending on how its components are combined.", "The remaining notes are on the crystal's structure and ground state.", "The crystal lies 6 meV per atom above another structure of this formula, a measured one (COD 4031530) in space group I4/m."]}, "run_times": {"this_property": ["r²SCAN+U finite-difference Γ-point phonons with their ground state (20 atoms, 64 k-points, spin-polarised): 9.3 min on 16 vCPUs (AMD EPYC).", "r²SCAN+U single point with Berry-phase polarisation, 9 runs (20 atoms, 6×6×6 k-mesh, spin-polarised): 78 s to 4.1 min each on 16 vCPUs, summing to 22 min.", "HSE06 single point (20 atoms, 25 k-points, spin-polarised): 34 s on 16 vCPUs (AMD EPYC).", "HSE06 DFPT permittivity and Born charges with their ground state (20 atoms, 25 k-points, spin-polarised): 5.2 min on 32 vCPUs (AMD EPYC).", "Together these used 11 vCPU-hours."]}}